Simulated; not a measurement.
{"formula": "KTlGa2Cl8", "space_group": "R-3", "property": "Bader charges", "method": {"name": "r²SCAN+rVV10, with Bader's analysis of the density", "program": "our DFT code", "known_error": "In our tests on over 100 crystals, our DFT code's and VASP's mean charges of an element differed by 0.01 e in the median, and by about 0.3 e at most, in perchlorates, where our DFT code's match a calculation with all the electrons."}, "notes": ["A Bader charge is not an oxidation state: in a salt it's usually smaller, and in an alloy it also counts how the atoms share the space.", "Our own script averages the atoms' charges, and gives any maximum of the density on a bond between two like atoms of a non-metal or metalloid to those atoms.", "The values leave out spin–orbit coupling.", "The remaining notes are on the crystal's structure and ground state.", "Without spin–orbit coupling, the gap in r²SCAN+rVV10 of a halide of Tl or Pb is typically about 10% too narrow.", "With spin–orbit coupling a gap in r²SCAN+rVV10 is usually too narrow, so it needn't be nearer the real one than the gap without."], "structure": {"cell": {"a": 6.613, "c": 26.874}, "sites": [["K", "3a", 0, 0, 0], ["Tl", "3b", 0, 0, 0.5], ["Ga", "6c", 0, 0, 0.2409], ["Cl", "6c", 0, 0, 0.1601], ["Cl", "18f", -0.0056, 0.3945, 0.935]], "relaxed_in": "r²SCAN+rVV10", "starting_structure": "a calculated one from the Alexandria database"}, "values": {"mean_charges_e": {"K": 0.88, "Tl": 0.82, "Ga": 1.65, "Cl": -0.63}, "mean_basin_volumes_Å3": {"K": 22.3, "Tl": 32.6, "Ga": 10.8, "Cl": 32.8}}, "ground_state": {"method": "r²SCAN+rVV10", "program": "our DFT code", "energy_above_hull_meV_per_atom": 7, "magnetic_order": "none"}, "run_times": {"this_property": ["Our DFT code, r²SCAN+rVV10 single point with Bader charges (12 atoms, 196 k-points): 13 s on 16 vCPUs (Intel Xeon)."]}}